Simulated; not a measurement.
{"material": "amorphous SiO₂/largely crystalline HfO₂ with an oxide layer of 50% Tc and 50% Yb", "family": "dipole layers between amorphous silica and largely crystalline hafnia", "design": {"dopant": "Tc", "codopant": "Yb", "share": 50}, "added_cations_1e14_per_cm2": {"Tc": 3.63, "Yb": 3.63}, "method": "Learned potentials made this structure. NEP89 quenched the two films, and PET-MAD relaxed them, and then, with every mass set to 25 u, melted the middle of the stack at 5000 K, held it at 3200 K for 4.5 ps, cooled it to 1400 K in 9 ps and then to 100 K, and relaxed it. r²SCAN in VASP at 420 eV (PAW, Γ point, dipole correction) then relaxed it for up to 12 steps, towards 0.12 eV/Å. Atoms tagged 0 stayed where the potentials put them, and those tagged 2 moved as one body. A threshold shift is the vacuum step of a blank, which is the same stack with a layer of HfO₂, less this stack's. The learned potential is poor for open 4f shells, so it melted Lu in place of Yb, and only the DFT relaxation tells the two apart. There Yb is trivalent, with its 4f electrons held in the core, so their levels are left out of the gap. In trials with Tc alone, no chain of bonds joined the silica to the hafnia in 8 of 11 cells. The shift of such a cell is that of two separate faces with the oxide between them, and not of a bonded gate stack. Our DFT code has no PAW file of Eu, Gd or Yb with 4f in the core, so VASP calculated these cells. The undoped ones are our DFT code's.", "check_against_measurements": "This method missed its check: for six elements, differences between mean shifts were 0.32 V off, where 0.25 was allowed and predicting no change gives 0.44. That supports a large change's direction, and not its size. The other quantities are unchecked. No measured shift was compared for Tc. No measured shift was compared for Yb.", "limits": "There is no silicon channel, gate metal or fixed charge, and the layer was put at the interface by hand. The potentials have no explicit long-range electrostatics. PET-MAD's energies favour large dipoles more than r²SCAN's do, so it probably exaggerates differences between layers. The slab's free faces can set its gap. The melt's height is fixed by an assumed volume for each oxide, which the added thickness mostly repeats.", "note": "This is one small glass. Its step scatters from glass to glass by 0.6 to 1.2 V, depending on the layer, so only the mean of many is a prediction. A state's shares are of its weight inside VASP's PAW spheres, and another division would give other shares.", "zero_of_the_shifts": "The blank only adds HfO₂ to HfO₂, which should shift nothing, yet its vacuum step lies 0.26 ± 0.05 V from that of the stack with no layer, for an unknown cause. So the zero of these shifts is unsure by about that much, and those from the blank were mostly more negative than the measured ones.", "r2SCAN": {"vacuum_step_hafnia_less_silica_eV": -0.625, "slab_gap_eV": 1.251, "highest_filled_state_shares": {"O": 0.93, "Si": 0.0, "Hf": 0.07, "Tc": 0.0, "Yb": 0.0}, "lowest_empty_state_shares": {"O": 0.37, "Si": 0.01, "Hf": 0.01, "Tc": 0.6, "Yb": 0.02}, "threshold_shift_V": -1.019, "largest_force_left_eV_per_angstrom": 0.172, "dopants": {"Tc": {"effective_coordination_number": 3.96, "oxygen_bond_angstrom": 1.71, "share_of_its_oxygens_on_Si": 0.06, "share_of_its_oxygens_on_Hf": 0.38}, "Yb": {"effective_coordination_number": 5.31, "oxygen_bond_angstrom": 2.193, "share_of_its_oxygens_on_Si": 0.35, "share_of_its_oxygens_on_Hf": 0.55}}, "Si_O_Si_bridges": 44, "oxygens_on_one_Si": 8, "O_O_bonds": 0}, "structure_from_the_learned_potentials": {"cell_angstrom": [10.5, 10.5, 31.0], "elements": "O O O O O O Si Si Si O O O Si O Si Si Si Si O O O O O Si O O O Si O O Si O O O Si O O O Si O O Si O O O O O Si Si O Si O O O O O Si O O Si O Si O Si Si Si O O Si O O O O Hf Hf O Hf Hf O O Hf O O O Hf O O O O O O O Hf O Hf O O O O O Hf Hf O O O Hf Hf Hf O Hf O Hf O O O Hf O Hf O O O O O Hf O O O O O Hf O O Hf O Hf O O O Hf O O Hf Hf O Tc O O O Tc O O O O O Yb O O O O O O O O O O Yb Tc Yb O Tc Yb O", "tags": "1100110000001101000110000111010110110110110000010000101110000101010101111222211212222121212221212122212221121111211212122121111222121111111122121111111111111111111111111111", "positions_angstrom": [[0.007, 5.306, 12.749], [2.772, 4.718, 10.13], [2.245, 6.961, 6.079], [9.739, 0.756, 5.292], [1.234, 8.538, 12.081], [7.316, 10.032, 9.984], [4.377, 3.445, 6.86], [8.325, 4.834, 6.64], [2.793, 5.748, 7.007], [3.972, 4.904, 6.228], [1.731, 2.239, 8.93], [9.006, 8.667, 5.62], [4.88, 10.246, 12.148], [3.872, 9.062, 12.552], [6.05, 4.673, 8.868], [7.754, 10.486, 11.485], [5.438, 9.182, 6.696], [8.047, 7.608, 6.417], [8.058, 1.578, 7.063], [3.066, 2.458, 11.17], [3.258, 7.206, 10.85], [2.16, 9.079, 7.829], [0.265, 2.458, 6.869], [9.608, 6.411, 8.651], [4.755, 3.789, 8.42], [7.028, 3.803, 9.856], [9.575, 6.257, 17.745], [0.333, 9.786, 11.495], [3.973, 8.956, 6.021], [0.511, 3.652, 10.784], [6.451, 1.424, 6.941], [7.742, 1.628, 11.441], [3.301, 3.421, 13.459], [10.213, 9.863, 7.499], [9.922, 4.749, 11.355], [0.912, 0.654, 12.051], [1.187, 9.284, 5.422], [5.324, 5.822, 9.777], [4.208, 2.67, 12.348], [9.506, 5.06, 7.753], [9.56, 5.868, 10.204], [0.376, 6.375, 16.778], [5.422, 9.258, 8.34], [1.712, 4.614, 7.479], [3.032, 2.526, 6.746], [6.487, 8.022, 6.29], [5.645, 2.652, 6.228], [3.676, 6.05, 9.823], [9.346, 2.083, 6.203], [3.34, 6.514, 8.32], [2.411, 8.58, 6.294], [6.914, 4.845, 7.487], [6.486, 10.043, 12.463], [8.411, 7.38, 8.026], [0.464, 9.593, 9.893], [9.185, 9.812, 11.85], [2.01, 3.264, 10.228], [0.404, 7.352, 8.423], [8.251, 6.157, 5.704], [1.647, 2.975, 7.501], [6.047, 0.08, 6.137], [2.737, 7.889, 12.258], [5.942, 1.275, 8.474], [7.219, 3.155, 11.33], [10.173, 9.781, 5.878], [5.869, 10.41, 9.349], [8.738, 3.546, 5.719], [4.801, 0.067, 10.551], [0.667, 8.96, 8.443], [5.698, 3.235, 12.006], [2.699, 6.78, 13.398], [4.292, 1.104, 12.892], [5.69, 9.286, 21.973], [2.037, 4.459, 24.176], [9.034, 4.453, 24.182], [0.286, 0.318, 23.884], [0.291, 7.043, 25.277], [5.438, 10.279, 20.303], [2.261, 1.372, 15.831], [7.288, 5.568, 23.897], [3.587, 3.061, 21.456], [7.288, 0.319, 23.891], [5.54, 5.899, 25.708], [0.27, 3.04, 23.693], [3.787, 1.79, 25.277], [0.233, 9.967, 20.127], [2.035, 0.65, 25.694], [9.264, 1.854, 21.439], [5.534, 3.087, 25.661], [1.946, 9.648, 22.068], [2.046, 8.343, 25.64], [3.804, 8.292, 23.688], [0.282, 1.791, 25.276], [4.308, 6.574, 19.495], [3.795, 7.045, 25.276], [9.258, 7.219, 21.105], [9.041, 8.34, 25.654], [8.292, 5.865, 14.543], [2.041, 5.903, 25.7], [2.029, 3.089, 25.643], [5.541, 9.704, 24.172], [7.388, 8.074, 21.627], [9.037, 0.645, 25.702], [3.79, 0.319, 23.882], [5.545, 8.341, 25.652], [5.599, 5.157, 19.828], [7.426, 2.929, 21.605], [5.54, 4.454, 24.184], [7.337, 9.244, 19.956], [0.33, 8.412, 21.528], [0.443, 5.3, 15.565], [2.842, 7.617, 18.877], [5.532, 0.644, 25.699], [1.68, 2.021, 21.042], [5.106, 2.217, 15.33], [7.285, 1.791, 25.284], [4.063, 1.102, 21.013], [9.036, 9.704, 24.174], [3.598, 9.433, 19.597], [9.044, 5.897, 25.706], [3.795, 3.04, 23.695], [8.955, 4.361, 22.031], [3.792, 5.567, 23.892], [9.307, 4.257, 14.432], [7.594, 2.861, 14.387], [5.573, 3.929, 21.882], [5.998, 4.682, 15.929], [9.028, 3.088, 25.659], [7.283, 3.038, 23.698], [2.039, 9.709, 24.168], [8.983, 9.523, 22.071], [0.287, 5.565, 23.891], [2.197, 0.195, 20.424], [8.636, 3.985, 16.429], [8.864, 3.025, 18.224], [6.802, 6.294, 21.021], [1.515, 7.443, 20.297], [5.296, 10.033, 15.324], [0.228, 3.358, 21.488], [2.002, 4.3, 22.037], [0.285, 8.29, 23.691], [7.293, 7.045, 25.283], [8.782, 0.232, 20.312], [7.294, 8.289, 23.693], [6.492, 3.044, 15.764], [1.628, 9.801, 14.574], [0.381, 2.803, 17.349], [0.029, 7.829, 15.916], [5.566, 9.233, 16.77], [8.51, 4.022, 11.95], [6.905, 2.343, 17.304], [5.66, 10.379, 18.073], [7.007, 8.281, 16.624], [1.701, 9.436, 17.432], [7.716, 6.152, 16.518], [10.118, 3.972, 19.62], [2.532, 1.461, 18.574], [0.54, 3.081, 14.102], [6.925, 5.723, 18.427], [6.859, 1.187, 20.754], [4.228, 8.203, 17.092], [8.986, 1.153, 18.587], [4.112, 3.794, 19.756], [7.505, 3.706, 19.738], [1.775, 6.591, 17.496], [1.816, 4.983, 13.894], [2.047, 2.394, 17.21], [1.839, 1.549, 13.623], [2.966, 3.78, 16.969], [0.744, 9.471, 16.008], [8.711, 5.681, 19.822], [10.01, 0.1, 16.127]]}, "structure_after_r2SCAN": {"cell_angstrom": [10.5, 10.5, 31.0], "elements": "O O O O O O Si Si Si O O O Si O Si Si Si Si O O O O O Si O O O Si O O Si O O O Si O O O Si O O Si O O O O O Si Si O Si O O O O O Si O O Si O Si O Si Si Si O O Si O O O O Hf Hf O Hf Hf O O Hf O O O Hf O O O O O O O Hf O Hf O O O O O Hf Hf O O O Hf Hf Hf O Hf O Hf O O O Hf O Hf O O O O O Hf O O O O O Hf O O Hf O Hf O O O Hf O O Hf Hf O Tc O O O Tc O O O O O Yb O O O O O O O O O O Yb Tc Yb O Tc Yb O", "tags": "1100110000001101000110000111010110110110110000010000101110000101010101111222211212222121212221212122212221121111211212122121111222121111111122121111111111111111111111111111", "positions_angstrom": [[0.095, 5.341, 12.726], [2.803, 4.729, 10.142], [2.245, 6.961, 6.079], [9.739, 0.756, 5.292], [1.294, 8.588, 12.073], [7.334, 10.021, 9.976], [4.377, 3.445, 6.86], [8.325, 4.834, 6.64], [2.793, 5.748, 7.007], [3.972, 4.904, 6.228], [1.731, 2.239, 8.93], [9.006, 8.667, 5.62], [4.935, 10.277, 12.158], [3.936, 9.09, 12.558], [6.05, 4.673, 8.868], [7.798, 10.498, 11.464], [5.438, 9.182, 6.696], [8.047, 7.608, 6.417], [8.058, 1.578, 7.063], [3.089, 2.478, 11.19], [3.295, 7.237, 10.843], [2.16, 9.079, 7.829], [0.265, 2.458, 6.869], [9.608, 6.411, 8.651], [4.755, 3.789, 8.42], [7.055, 3.813, 9.832], [9.704, 6.389, 17.688], [0.365, 9.813, 11.484], [3.973, 8.956, 6.021], [0.538, 3.674, 10.761], [6.451, 1.424, 6.941], [7.796, 1.64, 11.387], [3.406, 3.486, 13.439], [10.213, 9.863, 7.499], [9.968, 4.778, 11.353], [0.937, 0.694, 12.018], [1.187, 9.284, 5.422], [5.335, 5.827, 9.774], [4.279, 2.705, 12.333], [9.506, 5.06, 7.753], [9.582, 5.889, 10.204], [0.523, 6.477, 16.754], [5.422, 9.258, 8.34], [1.712, 4.614, 7.479], [3.032, 2.526, 6.746], [6.487, 8.022, 6.29], [5.645, 2.652, 6.228], [3.692, 6.068, 9.824], [9.346, 2.083, 6.203], [3.34, 6.514, 8.32], [2.411, 8.58, 6.294], [6.914, 4.845, 7.487], [6.539, 10.09, 12.466], [8.411, 7.38, 8.026], [0.478, 9.597, 9.887], [9.224, 9.824, 11.837], [2.033, 3.273, 10.227], [0.404, 7.352, 8.423], [8.251, 6.157, 5.704], [1.647, 2.975, 7.501], [6.047, 0.08, 6.137], [2.791, 7.938, 12.246], [5.942, 1.275, 8.474], [7.285, 3.17, 11.3], [10.173, 9.781, 5.878], [5.886, 10.408, 9.347], [8.738, 3.546, 5.719], [4.839, 0.086, 10.561], [0.667, 8.96, 8.443], [5.769, 3.245, 11.986], [2.762, 6.833, 13.388], [4.343, 1.141, 12.886], [5.87, 9.411, 21.878], [2.214, 4.564, 24.067], [9.211, 4.557, 24.073], [0.462, 0.422, 23.775], [0.467, 7.147, 25.168], [5.614, 10.391, 20.223], [2.388, 1.486, 15.74], [7.465, 5.672, 23.788], [3.755, 3.158, 21.367], [7.465, 0.423, 23.782], [5.716, 6.003, 25.599], [0.446, 3.144, 23.584], [3.963, 1.894, 25.168], [0.407, 10.084, 20.035], [2.212, 0.754, 25.585], [9.434, 1.963, 21.328], [5.711, 3.192, 25.552], [2.109, 9.78, 21.971], [2.222, 8.447, 25.531], [3.981, 8.396, 23.58], [0.458, 1.895, 25.167], [4.47, 6.663, 19.472], [3.972, 7.149, 25.167], [9.429, 7.354, 21.031], [9.218, 8.444, 25.545], [8.441, 5.93, 14.512], [2.218, 6.007, 25.591], [2.206, 3.194, 25.534], [5.718, 9.809, 24.063], [7.566, 8.199, 21.538], [9.214, 0.749, 25.593], [3.967, 0.423, 23.773], [5.722, 8.445, 25.543], [5.777, 5.256, 19.794], [7.605, 3.019, 21.521], [5.717, 4.558, 24.076], [7.506, 9.364, 19.862], [0.493, 8.546, 21.445], [0.588, 5.386, 15.553], [3.023, 7.705, 18.863], [5.709, 0.749, 25.591], [1.854, 2.138, 20.908], [5.251, 2.327, 15.29], [7.461, 1.895, 25.175], [4.234, 1.212, 20.906], [9.213, 9.808, 24.066], [3.761, 9.533, 19.516], [9.22, 6.002, 25.597], [3.971, 3.144, 23.586], [9.136, 4.456, 21.93], [3.969, 5.671, 23.783], [9.438, 4.326, 14.458], [7.758, 2.939, 14.386], [5.754, 4.039, 21.79], [6.147, 4.794, 15.875], [9.205, 3.192, 25.551], [7.459, 3.142, 23.59], [2.216, 9.813, 24.06], [9.151, 9.652, 21.97], [0.464, 5.67, 23.782], [2.37, 0.309, 20.338], [8.777, 4.096, 16.424], [9.011, 3.118, 18.193], [6.982, 6.424, 20.945], [1.689, 7.561, 20.256], [5.321, 10.11, 15.259], [0.407, 3.451, 21.395], [2.17, 4.389, 21.939], [0.461, 8.394, 23.582], [7.47, 7.149, 25.174], [8.952, 0.338, 20.216], [7.471, 8.393, 23.585], [6.629, 3.148, 15.737], [1.765, 9.895, 14.492], [0.543, 2.873, 17.291], [0.187, 7.924, 15.852], [5.657, 9.299, 16.679], [8.563, 4.042, 11.914], [7.031, 2.465, 17.281], [5.805, 10.43, 17.975], [7.102, 8.37, 16.466], [1.835, 9.562, 17.33], [7.835, 6.257, 16.478], [10.283, 4.069, 19.531], [2.723, 1.565, 18.46], [0.655, 3.151, 14.078], [7.068, 5.844, 18.375], [7.032, 1.292, 20.665], [4.351, 8.257, 17.048], [9.14, 1.245, 18.489], [4.284, 3.897, 19.68], [7.666, 3.824, 19.673], [1.914, 6.728, 17.471], [1.928, 5.03, 13.881], [2.204, 2.5, 17.121], [1.909, 1.615, 13.543], [3.097, 3.897, 16.876], [0.882, 9.56, 15.919], [8.875, 5.793, 19.771], [10.138, 0.17, 16.025]]}, "run_times": ["melt and quench of 2 cells with the learned potential PET-MAD, 64 runs (172 atoms): 3,918 to 6,129 s each on 4 vCPUs (AMD EPYC).", "r²SCAN relaxation in VASP, 125 runs (172 atoms): 1,512 to 23,569 s each on 16 vCPUs (AMD EPYC, Intel Xeon).", "HSE06 single point in VASP, 4 runs (172 atoms): 1,584 to 2,868 s each on 16 vCPUs (AMD EPYC).", "r²SCAN relaxation in VASP, with no result as it passed its time limit, 2 runs: 24,004 s each on 16 vCPUs (AMD EPYC)."]}